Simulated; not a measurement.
{"formula": "VCo5Ga2", "space_group": "I4/mmm", "property": "Bader charges", "method": {"name": "r²SCAN, with Bader's analysis of the density", "program": "our DFT code", "known_error": "In our tests on over 100 crystals, our DFT code's and VASP's mean charges of an element differed by 0.01 e in the median, and by about 0.3 e at most, in perchlorates, where our DFT code's match a calculation with all the electrons."}, "notes": ["Sites are numbered by element in the order of the structure's list, and are given only where an element's atoms differ by 0.05 e or more.", "A Bader charge is not an oxidation state: in a salt it's usually smaller, and in an alloy it also counts how the atoms share the space.", "Our own script averages the atoms' charges, and gives any maximum of the density on a bond between two like atoms of a non-metal or metalloid to those atoms.", "Electrons between the atoms, as in an electride, count as an atom's unless the density has a maximum there.", "The remaining notes are on the crystal's structure and ground state.", "r²SCAN puts the magnetic metals Cr, Fe and Co too low in energy beside many of their compounds, so one that has been made can seem unstable, most of all where that element is among its competing phases.", "r²SCAN can give a metal moments that are too large, or that the real one lacks, and can choose the wrong order."], "caution": "The crystal's structure or ground state is in some doubt; see the notes after the results.", "values": {"mean_charges_e": {"V": 1.05, "Co": -0.29, "Ga": 0.2}, "charges_of_unlike_sites_e": {"Co1": 0.0, "Co2": -0.36}, "mean_basin_volumes_Å3": {"V": 9.3, "Co": 11.9, "Ga": 12.1}}, "structure": {"cell": {"a": 4.059, "c": 11.315}, "sites": [["V", "2a", 0, 0, 0], ["Co", "2b", 0, 0, 0.5], ["Co", "8g", 0, 0.5, 0.1196], ["Ga", "4e", 0, 0, 0.2516]], "relaxed_in": "r²SCAN", "starting_structure": "a calculated one from the Alexandria database"}, "ground_state": {"method": "r²SCAN", "program": "our DFT code", "energy_above_hull_meV_per_atom": 76, "magnetic_order": "ferromagnetic"}, "notes_on_the_results": {"notes": ["The remaining notes are on the crystal's structure and ground state.", "The crystal's relaxation moved far from the starting structure."]}, "run_times": {"this_property": ["Our DFT code, r²SCAN single point with Bader charges (8 atoms, 864 k-points, spin-polarised): 97 s on 4 vCPUs (AMD EPYC)."]}}